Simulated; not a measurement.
{"formula": "Mn3Fe2O8", "space_group": "C2/m", "property": "band gap", "method": {"name": "HSE06, without phonons or spin–orbit coupling", "program": "dft", "known_error": "In our tests on 44 magnetic insulators of 3d metals, HSE06 missed the measured gap, mostly an edge of absorption, by 0.7 eV on average, and was usually too wide."}, "notes": ["The least direct gap is taken within one spin.", "HSE06's band edges were sought on its k-mesh, at points where the ground state's bands lie at or near their edges, and where its own levels pointed to a narrower gap. So a place that symmetry doesn't fix is usually taken from those bands, and is only rough.", "HSE06 can hold up moments and open a false gap in a compound that is really a metal, as many with one d electron or a mixed valence are.", "Coordinates of k are in the reciprocal axes of the conventional cell.", "The remaining notes are on the crystal's structure and ground state.", "r²SCAN+U can choose the wrong magnetic order, or give one to a crystal that really has none."], "caution": "Some of these results are doubtful; see the notes after them.", "values": {"band_gap_eV": 1.01, "gap_type": "indirect", "valence_top_at": "near k = (0, 0.2, 0.5)", "conduction_bottom_at": "near k = (0.26, 0, −0.44)", "least_direct_gap_eV": 1.11, "least_direct_gap_at": "near k = (0.17, 0.44, 0.37)", "sizes_of_the_largest_moments_within_atomic_spheres_μB": {"Fe": 3.47, "Mn": 2.7, "O": 0.1}}, "structure": {"cell": {"a": 9.936, "b": 5.691, "c": 4.916, "beta": 102.58}, "sites": [["Mn", "2a", 0, 0, 0], ["Mn", "4h", 0, 0.2553, 0.5], ["Fe", "4i", 0.2888, 0, 0.8884], ["O", "4i", 0.0998, 0, 0.3739], ["O", "4i", 0.3958, 0, 0.5984], ["O", "8j", 0.1135, 0.2263, 0.8698]], "relaxed_in": "r²SCAN+U (U = 1.7 eV on Mn and 2.5 eV on Fe)", "starting_structure": "a calculated one from the Alexandria database"}, "ground_state": {"method": "r²SCAN+U", "program": "dft", "energy_above_hull_meV_per_atom": 73, "band_gap_eV": 0.45, "magnetic_order": "ferrimagnetic"}, "notes_on_the_results": {"notes": ["At their nearest, the two edges' k-points lie 0.30 Å⁻¹ apart.", "Both edges belong to the majority spin.", "HSE06's state is the lower of two that were found with the d or f orbitals filled differently, by 28 meV per atom.", "The remaining notes are on the crystal's structure and ground state.", "Another structure of this formula, one built by analogy with a form of Co₂Mn₃O₈, in space group Pmn2_1, lies 30 meV per atom below the crystal."]}, "run_times": {"this_property": ["HSE06 single point with band energies, 2 runs (13 atoms, 50 k-points, bands at 11 k-points, spin-polarised): 38 to 50 s each on 16 vCPUs (AMD EPYC).", "PBEsol+U single point, 2 runs (13 atoms, 24 k-points, spin-polarised): 7 to 8 s each on 4 vCPUs (Intel Xeon).", "PBEsol+U search for the lowest filling of the orbitals (13 atoms, 24 k-points, spin-polarised, light settings): 2.9 min on 4 vCPUs (Intel Xeon).", "Together these used 36 vCPU-minutes."]}}